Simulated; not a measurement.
{"defect": "a vacancy of N", "passivant": "F", "place": "4.0 Å into the Al₀.₂₅Ga₀.₇₅N from interface 1, the Ga face, (0001), of Al₀.₂₅Ga₀.₇₅N under Al₂O₃", "stack": "Al₂O₃ on Al₀.₂₅Ga₀.₇₅N(0001)", "series": ["the passivants of one N vacancy (at N92, a vacancy of N) in a stack of Al₂O₃ on Al₀.₂₅Ga₀.₇₅N(0001), by the passivant", "F at the N vacancy of Al₀.₂₅Ga₀.₇₅N in a stack of Al₂O₃ on Al₀.₂₅Ga₀.₇₅N(0001), by its depth at interface 1, the Ga face, (0001), of Al₀.₂₅Ga₀.₇₅N under Al₂O₃"], "model": "The clean cell has 285 atoms and is 11.5 × 11.5 Å in the plane. It repeats 13 Å of Al₀.₂₅Ga₀.₇₅N and 11 Å of amorphous Al₂O₃, with no vacuum. The cell is a periodic stack of 13 Å of Al₀.₂₅Ga₀.₇₅N(0001), at GaN's r²SCAN lattice in the plane, and 11 Å of amorphous Al₂O₃, of about 3.2 g/cm³. The alloy's Al atoms lie at random, while its band edges are those of an ordered crystal. The channel's two faces have 12 N–Al, 10 Ga–O, 4 Al–O, 3 N–H and 1 Ga–H bonds. The film has just enough oxygen to close every shell. The learned potentials NEP89 and PET-MAD melted the film and cooled it over about 110 ps, with restraints that kept the faces' chosen bonds, the layers and a small dipole, and hindered its crystallising. It was chosen from several such quenches for a clean gap and a weak field in the channel, in r²SCAN, as Al₂O₃ on GaN(0001), whose elements were then changed. r²SCAN made and undid 24 defects in it, to let it settle, and relaxed its atoms and its period. A real interface has many local structures, and this is only one model. The disorder of so small a cell leaves a built-in field of about 0.6 V/nm in the film, in HSE06, which shifts its levels with depth. The Al₂O₃ has partly ordered, following the crystal, with its O in five planes, so it is no true glass, though its band edges are taken as the glass's.", "method": "Plane-wave PAW DFT in our DFT code, with waves that fade out about a cutoff of 510 eV and end at 561, the one k-point (¼, ¼, ¼) and 0.01 eV of Gaussian smearing. The meta-GGA r²SCAN and the screened hybrid HSE06 each relaxed all the atoms, at a fixed lattice. The learned potential PET-MAD, which knows no charge, relaxed 86 starts of the bare defect and 48 with the passivant, and proposed their forms. Rough neutral single points, and then the relaxed states' orbitals, suggested which charges could be stable with the Fermi level between about -0.2 and 4.0 eV on HSE06's scale below. No charge past ±4 was tried, nor past ±2 in a cell that differs from the clean one only by an O atom or an added H. r²SCAN relaxed the likeliest forms, and any that were built by rule, with the charge +3, +2, +1, 0, −1, −2, −3 or −4 when bare and +2, +1 or 0 with the passivant. In each charge that the bare defect or the passivated one held, it also relaxed any new form among the lowest two that another learned potential found from those forms and 32 or more distortions. For the bare and the passivated defect that search had two rounds, whose starts and forms are counted together, repeats included. The second had more and other distortions, and handed up to twice as many forms to r²SCAN. HSE06 relaxed the lowest of them, and further starts. Each charge's lowest state was then solved again with a free spin and a search for lower electronic states. A charge counts only if it stays at the defect, and its periodic images are removed by this study's own solution of Komsa and Pasquarello's model for layered dielectrics. The single points are only of the charges that HSE06 holds. So small a cell can't show a shallow level. A layer's band edges are calculated apart, in the same functional on a k-mesh, and lined up by the potential at its inner atoms. They are the bulk material's, and lack a thin layer's confinement, though a monolayer's are those of the lone sheet. A crystal's have r²SCAN's shift from spin–orbit coupling, which nothing else has, and a glass's lie in the tails of its bands. No energy has vibrations or temperature.", "known_errors": "Against 10 measured activation energies of H₂'s reaction with dangling bonds and of the H's loss, with zero-point terms, HSE06 was 0.35 eV off on average (16% of their size). That missed our marks, but beat predicting no change between like cases. The others' mean misses were: HISS 0.36 eV (17%), r²SCAN 0.39 eV (18%). At the Si and Ge of a channel, its barriers counted from H₂ in the gas were on average 0.33 eV too low (21%), and its energies to free an H atom 0.48 eV too high (18%). Some of the measured barriers count from H₂ dissolved in the oxide, which could move that first error by 0.1 eV (6%) either way. Those are all in Si, SiGe, SiC or SiO₂, and no other material's, passivant's or step's energy was checked. r²SCAN's anharmonic X–H stretches were on average 2.6% from 12 measured ones, some of them on free surfaces. That failed our check, as it did no better between like cases than predicting no change. Against 10 measured levels of dangling bonds at Si and SiC under SiO₂, HSE06 was 0.58 eV off on average (28% of the gap). That failed our check, as it did no better between like cases than predicting no change. On Si its +1/0 levels were on average 0.31 eV too low (28%), and its 0/−1 levels 0.13 eV too high (12%). On SiC those of a C adatom over a second-layer C, which may not be the measured centre, were 2.01 eV too high (62%). On the hollow site, which was tried afterwards, its +1/0 level was 0.43 eV too low (13%), and its 0/−1 level 0.92 eV too high (28%). Against 46 measured levels of main-group defects in bulk crystals, placed in the middle of such stacks' channels, HSE06 gave a value for 43, and was 0.13 eV off on average (7% of the gap). That missed our marks, but beat predicting no change between like cases. Against 24 measured levels of transition metals placed likewise, HSE06 was 0.18 eV off on average (13% of the gap). That passed our check. Against 9 measured levels in insulators, which are less surely assigned, HSE06 gave a value for 7, and was 0.54 eV off on average (8% of the insulator's calculated gap), mostly too low. That missed our marks, but beat predicting no change between like cases. Against 36 measured valence offsets at insulators, HSE06 was 0.73 eV off on average (36% of their size), mostly too low. That missed our marks, but beat predicting no change between like cases. HSE06's isotropic hyperfine couplings were a median of 22% from 9 measured ones. That missed our marks, but beat predicting no change between like cases. This stack's HSE06 barrier for holes from Al₀.₂₅Ga₀.₇₅N into amorphous Al₂O₃, at its (0001) face, is 0.77 eV (77%) under the median of 2 laboratories' measurements. This stack's HSE06 barrier for electrons from Al₀.₂₅Ga₀.₇₅N into amorphous Al₂O₃, at its (0001) face, is 0.64 eV (30%) under one laboratory's measurement. A 4×4 k-mesh moved r²SCAN's formation energies of seven defects by up to 0.03 eV (about 1%) in a stack on Si that is 12 Å wide, and a Si vacancy's by 0.18 eV (about 5%) in one of 11 Å. The search for forms had one round unless the method says two, and it can miss a lower one, above all in a glass. After one round, a harder search put some charge over 0.1 eV lower in r²SCAN in 18 of 70 random defects, by 0.55 eV on average (19% of those formation energies) and up to 1.3. After two, a third round did so in 8 of 50 others, by 0.47 eV on average (23% of those formation energies) and up to 1.0. A state with fewer than two unpaired electrons had our DFT code's light search for lower electronic states, and its standard one lowered none of 180 such states. In 139 defects, VASP's r²SCAN levels on the same structures differed by 0.02 eV on average (0.8% of the first layer's HSE06 gap). In 73 cases drawn at random, a wider search from another seed found a passivated form over 0.1 eV lower in r²SCAN for 21, by up to 3.44 eV (74% of its binding energy). In 69 cases, VASP's r²SCAN binding energy on the same structures differed by 0.03 eV on average (0.5%).", "notes": ["The lone interstitial: In HSE06's charge −1 it brings the new bonds Ga76–F286, Ga77–F286 and Al83–F286. Charge +3 and +2 is lower in part of the gap, with holes in a new bond between two of the stack's anions beside the F."], "conventions": "Edges, levels and orbitals count from each functional's own valence edge of Al₀.₂₅Ga₀.₇₅N, where that layer comes nearest to the bare defect, though a lone interstitial inside that layer counts from the edge at its own place. A built-in field makes that edge vary with depth, which moves any energy that changes the charge. A binding energy is what it takes to remove the passivant, and a reaction energy is negative where passivation gives energy off. An energy at an edge or at mid-gap has the Fermi level there in Al₀.₂₅Ga₀.₇₅N, and each defect in its lowest held charge. Atoms keep their numbers in the clean stack, added ones follow those, and z runs across the layers. Each near atom is at its periodic image nearest the defect, so a bond may cross the cell's edge. An IAO charge is an atom's charge in our DFT code's intrinsic atomic orbitals.", "band_edges_eV": {"HSE06": {"Al₀.₂₅Ga₀.₇₅N": {"valence": 0.0, "conduction": 3.71}, "amorphous Al₂O₃": {"valence": -0.21, "conduction": 5.23}}, "HISS": {"Al₀.₂₅Ga₀.₇₅N": {"valence": 0.0, "conduction": 4.6}, "amorphous Al₂O₃": {"valence": -0.44, "conduction": 6.07}}, "TASK": {"Al₀.₂₅Ga₀.₇₅N": {"valence": 0.0, "conduction": 3.67}, "amorphous Al₂O₃": {"valence": -0.05, "conduction": 6.06}}, "r²SCAN": {"Al₀.₂₅Ga₀.₇₅N": {"valence": 0.0, "conduction": 2.89}, "amorphous Al₂O₃": {"valence": 0.04, "conduction": 4.41}}, "G₀W₀ from HSE06, in the bulk crystal, on HSE06's scale, with no like correction to the defect's levels": {"known_error": "G₀W₀'s edges aren't shown to be better than the hybrids'. It has no vertex terms or vibrations, its gap of Si is 1.41 eV, or 26% over the 1.12 measured at room temperature, and a start from r²SCAN made seven crystals' gaps 6 to 15% narrower.", "Al₀.₂₅Ga₀.₇₅N": {"valence": -0.83, "conduction": 3.65}}}, "binding_energy_eV": {"against a free F atom": {"with both in charge +2": {"HSE06": 6.86, "HISS": 7.13, "r²SCAN": 7.12}, "with both in charge +1": {"HSE06": 4.68, "HISS": 4.89, "r²SCAN": 5.03}, "with both in charge 0": {"HSE06": 5.78, "HISS": 6.07, "r²SCAN": 6.03}, "at the valence edge": {"HSE06": 6.25, "HISS": 6.09, "r²SCAN": 7.11}, "at mid-gap": {"HSE06": 5.6, "HISS": 5.88, "r²SCAN": 5.74}, "at the conduction edge": {"HSE06": 5.63, "HISS": 5.6, "r²SCAN": 6.03}}, "against interstitial F, as found at one place 5.1 Å into the Al₀.₂₅Ga₀.₇₅N": {"at the valence edge, with that as the fluoride ion": {"HSE06": 7.5, "r²SCAN": 7.45}, "at mid-gap, with that as the fluoride ion": {"HSE06": 5.0, "r²SCAN": 4.64}, "at the conduction edge, with that as the fluoride ion": {"HSE06": 3.18, "r²SCAN": 3.48}, "at the valence edge, with that in its lowest charge, which in HSE06 is +3": {"HSE06": 3.39, "r²SCAN": 5.77}}}, "reaction_energy_at_mid-gap_eV": {"exchanging atoms with F₂ molecules": {"HSE06": -4.82, "HISS": -5.23, "r²SCAN": -4.89}, "from HF, giving off 1/2 H₂": {"HSE06": -1.92, "HISS": -2.19, "r²SCAN": -2.07}}, "effect on the gap of Al₀.₂₅Ga₀.₇₅N": {"bare, it has a deep level in the gap; with the passivant, it has a deep level in the gap": ["HSE06", "HISS", "TASK", "r²SCAN"]}, "lowest_held_charges_as_the_Fermi_level_rises_through_that_gap": {"bare": {"HSE06": ["+3", "+1", "0", "−1"], "HISS": ["+3", "+2", "+1", "0", "−1"], "TASK": ["+3", "+1", "0", "−1"], "r²SCAN": ["+3", "+2", "+1", "0"]}, "passivated": {"HSE06": ["+2", "0"], "HISS": ["+2", "0"], "TASK": ["+2", "0"], "r²SCAN": ["+2", "0"]}}, "charge_transition_levels_eV": {"bare": {"+3/+2, which are never the lowest together in HSE06": {"HSE06": 0.62, "HISS": 1.04, "TASK": 0.07, "r²SCAN": 0.01}, "+3/+1": {"HSE06": 0.61, "HISS": 1.04, "TASK": 0.0, "r²SCAN": 0.04}, "+2/+1, which are never the lowest together in HSE06": {"HSE06": 0.6, "HISS": 1.05, "TASK": -0.06, "r²SCAN": 0.07}, "+1/0": {"HSE06": 3.32, "HISS": 3.86, "TASK": 2.92, "r²SCAN": 2.65}, "0/−1": {"HSE06": 3.56, "HISS": 4.12, "TASK": 3.18, "r²SCAN": 3.0}}, "passivated": {"+2/+1, which are never the lowest together in HSE06": {"HSE06": 2.78, "HISS": 3.29, "TASK": 2.62, "r²SCAN": 2.16}, "+2/0": {"HSE06": 2.5, "HISS": 2.98, "TASK": 2.25, "r²SCAN": 1.91}, "+1/0, which are never the lowest together in HSE06": {"HSE06": 2.22, "HISS": 2.68, "TASK": 1.87, "r²SCAN": 1.66}}}, "agreement_of_the_functionals": {"spread_of_the_binding_energy_at_mid-gap": "0.28 eV, or 5% of HSE06's binding energy", "all_give_the_reaction_with_the_elements_one_sign": true}, "bare_at_mid-gap_in_HSE06": [{"charge": "+1", "net_spin_moment_mu_B": 0, "atoms": [{"atom": "Al108", "bonds_angstrom": {"N96": 1.852, "N93": 1.871, "N123": 1.878}, "bond_angles_degrees": [110.4, 111.3, 113.7], "iao_charge": 0.95, "iao_charge_in_the_clean_stack": 1.08}, {"atom": "Al106", "bonds_angstrom": {"N91": 1.847, "N103": 1.873, "N121": 1.894}, "bond_angles_degrees": [112.9, 114.0, 114.4], "iao_charge": 0.98, "iao_charge_in_the_clean_stack": 1.08}, {"atom": "Ga107", "bonds_angstrom": {"N98": 1.95, "N95": 1.952, "N122": 1.974}, "bond_angles_degrees": [107.6, 108.0, 109.6], "iao_charge": 0.61, "iao_charge_in_the_clean_stack": 0.85}, {"atom": "Ga77", "bonds_angstrom": {"N63": 1.929, "N61": 1.932, "N62": 1.936}, "bond_angles_degrees": [109.7, 111.4, 111.8], "iao_charge": 0.68, "iao_charge_in_the_clean_stack": 0.85}], "distances_across_the_defect_angstrom": {"Ga107–Ga77": 3.1, "Al108–Ga107": 3.2, "Al106–Ga107": 3.25, "Al108–Ga77": 3.25, "Al106–Ga77": 3.38, "Al108–Al106": 3.45}, "largest_move_of_a_host_atom_angstrom": {"within 5 Å": 0.17, "beyond": 0.04}, "localised_orbitals": [{"eV": -0.08, "spin": "both", "filling": 1.0, "share_on_the_near_atoms": 0.79, "largest_shares": {"Ga107": 0.15, "Ga77": 0.11, "Al108": 0.1, "Al106": 0.09}}, {"eV": 3.79, "spin": "both", "filling": 0.0, "share_on_the_near_atoms": 0.75, "largest_shares": {"Ga77": 0.23, "Al106": 0.11, "Ga107": 0.08, "N63": 0.05}}, {"eV": 4.04, "spin": "both", "filling": 0.0, "share_on_the_near_atoms": 0.57, "largest_shares": {"Ga107": 0.14, "Al106": 0.08, "Al108": 0.08, "Ga77": 0.04}}, {"eV": 4.07, "spin": "both", "filling": 0.0, "share_on_the_near_atoms": 0.56, "largest_shares": {"Al108": 0.12, "Ga107": 0.1, "Al106": 0.09, "Ga77": 0.05}}], "included_correction_for_periodic_images_eV": 0.12}], "passivated_in_HSE06": [{"charge": "+2", "net_spin_moment_mu_B": 0, "atoms": [{"atom": "F286", "bonds_angstrom": {"Al108": 1.94, "Al106": 1.969}, "bond_angles_degrees": [125.5], "iao_charge": -0.47}], "new_bonds_angstrom": {"Al106–F286": 1.97, "Al108–F286": 1.94}, "largest_move_of_a_host_atom_angstrom": {"within 5 Å": 0.49, "beyond": 0.09}, "included_correction_for_periodic_images_eV": 0.44, "near_atoms_angstrom": {"F286": [0.48, -0.42, -0.43], "Al106": [-1.27, -1.13, 0.11], "Al108": [1.17, 1.34, 0.01], "N103": [-2.41, 0.12, -0.67], "N93": [-0.19, 2.44, -0.61], "N123": [1.22, 1.19, 1.87], "N121": [-1.13, -1.1, 1.99], "Ga137": [0.65, -0.55, 2.57], "Ga118": [-2.02, 1.94, -0.01], "Ga107": [2.22, -2.11, 0.11], "Ga77": [0.68, -0.6, -3.08], "N91": [-1.46, -2.82, -0.61], "N122": [1.94, -1.9, 1.96], "N96": [2.83, 1.68, -0.71], "N133": [-2.03, 1.91, 1.95], "Ga138": [-0.21, 2.43, 2.39], "N61": [-1.13, -1.07, -3.23]}}, {"charge": "+1", "net_spin_moment_mu_B": 1, "atoms": [{"atom": "F286", "bonds_angstrom": {"Al106": 1.835, "Al108": 1.844}, "bond_angles_degrees": [146.0], "iao_charge": -0.47}], "new_bonds_angstrom": {"Al106–F286": 1.83, "Al108–F286": 1.84}, "largest_move_of_a_host_atom_angstrom": {"within 5 Å": 0.27, "beyond": 0.09}, "hirshfeld_spins": {"Ga107": 0.24, "Ga77": 0.21, "F286": 0.08, "N62": 0.07}, "hyperfine_couplings_MHz": [{"atom": "F286", "isotope": "F-19", "isotropic": 1189.6, "principal_values": [1092.7, 1100.2, 1376.0]}, {"atom": "Ga107", "isotope": "Ga-69", "isotropic": 868.6, "principal_values": [804.9, 807.3, 993.5]}, {"atom": "Ga77", "isotope": "Ga-69", "isotropic": 594.6, "principal_values": [539.0, 540.1, 704.8]}, {"atom": "N62", "isotope": "N-14", "isotropic": 20.5, "principal_values": [16.7, 16.8, 28.0]}], "localised_orbitals": [{"eV": 1.66, "spin": "up", "filling": 1.0, "share_on_the_near_atoms": 0.67, "largest_shares": {"Ga107": 0.21, "Ga77": 0.19, "F286": 0.12, "N62": 0.08}}, {"eV": 3.22, "spin": "down", "filling": 0.0, "share_on_the_near_atoms": 0.64, "largest_shares": {"Ga107": 0.19, "Ga77": 0.17, "F286": 0.11, "N62": 0.06}}], "included_correction_for_periodic_images_eV": 0.12}, {"charge": "0", "net_spin_moment_mu_B": 0, "atoms": [{"atom": "F286", "bonds_angstrom": {"Al106": 1.778, "Al108": 1.803}, "bond_angles_degrees": [166.6], "iao_charge": -0.48}], "new_bonds_angstrom": {"Ga77–Ga107": 2.71, "Al106–F286": 1.78, "Al108–F286": 1.8}, "largest_move_of_a_host_atom_angstrom": {"within 5 Å": 0.32, "beyond": 0.07}, "localised_orbitals": [{"eV": 1.28, "spin": "both", "filling": 1.0, "share_on_the_near_atoms": 0.62, "largest_shares": {"Ga107": 0.22, "Ga77": 0.21, "N62": 0.08, "F286": 0.08}}], "included_correction_for_periodic_images_eV": 0.0}], "run_times": ["r²SCAN relaxation in our DFT code, 80 runs (284 to 286 atoms): 55 to 1,966 s each on 16 vCPUs (AMD EPYC, Intel Xeon, Intel Xeon 6975P-C, Intel Xeon Platinum 8488C).", "search of the defect's forms with the learned potential PET-MAD, 6 runs (284 to 286 atoms): 175 to 788 s each on 16 vCPUs (AMD EPYC, Intel Xeon).", "r²SCAN single point with a search for lower states in our DFT code, 13 runs (284 to 286 atoms): 111 to 679 s each on 16 vCPUs (AMD EPYC, Intel Xeon, Intel Xeon 6975P-C).", "r²SCAN rough single points on the proposed forms in our DFT code, 15 runs (284 to 286 atoms): 107 to 286 s each on 16 vCPUs (AMD EPYC, AMD EPYC 9755, Intel Xeon, Intel Xeon 6975P-C, Intel Xeon Platinum 8488C).", "relaxations with a learned potential, and not DFT, 26 runs (284 to 286 atoms): 6 to 21 s each on one shared H100.", "HSE06 relaxation in our DFT code, 4 runs (285 to 286 atoms): 322 to 924 s each on 16 vCPUs (AMD EPYC, Intel Xeon).", "HSE06 single point with a search for lower states in our DFT code, 6 runs (284 to 285 atoms): 33 to 45 s each on one H200.", "HSE06 relaxation in our DFT code, 7 runs (284 atoms): 13 to 28 s each on one H200.", "HISS single point with a search for lower states in our DFT code, 6 runs (284 to 285 atoms): 48 to 60 s each on one H200.", "TASK single point with a search for lower states in our DFT code, 6 runs (284 to 285 atoms): 141 to 583 s each on 16 vCPUs (AMD EPYC, Intel Xeon).", "r²SCAN relaxation in our DFT code, 13 runs (285 atoms): 11 to 19 s each on one H100.", "r²SCAN single point with a search for lower states in our DFT code, 3 runs (285 atoms): 13 to 18 s each on one H100.", "HSE06 relaxation in our DFT code, 3 runs (285 atoms): 14 to 29 s each on one H100.", "HSE06 single point with a search for lower states in our DFT code, 8 runs (285 to 286 atoms): 37 to 89 s each on one H100.", "HISS single point with a search for lower states in our DFT code, 3 runs (285 atoms): 54 to 79 s each on one H100.", "TASK single point with a search for lower states in our DFT code, 3 runs (285 atoms): 13 to 20 s each on one H100.", "HSE06 relaxation in our DFT code, 7 runs (286 atoms): 526 to 2,587 s each on 32 vCPUs (AMD EPYC, Intel Xeon)."]}